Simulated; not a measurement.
{"formula": "VO(HPO4)·4H2O", "space_group": "P-1", "property": "magnetic ground state among collinear orders", "method": {"name": "r²SCAN+U+rVV10 (U = 1 eV on V)", "program": "dft", "known_error": "On oxides and halides with a U in our tests, it told rightly whether a magnet has a net moment or is an antiferromagnet in 158 of 184, missed measured ordered moments by 0.3 μB on average, and gave an order to 10 of 11 that really have none."}, "notes": ["The moments are spins alone, and a site's is that within a sphere whose radius is about 0.4 of its atom's shortest bond.", "A label such as V1 counts that element's sites, in the structure's order.", "A U can give moments to a compound with one d electron that really has none, as it does the metal SrVO₃, and VO₂, whose ions really pair."], "caution": "Some of these results are doubtful; see the notes after them.", "values": {"magnetic_order": "ferromagnetic", "kind_of_order_is_decided_in_this_method": false, "net_moment_μB_per_formula_unit": 1.0, "magnetisation_T": 0.07, "site_moments_μB": {"V1": 0.73, "V2": 0.72, "O1": -0.13, "O15": -0.13}, "list_of_orders": [{"order": "spins opposed in all of the V1–V2 pairs at 4.54 Å, none of the V1–V1 pairs at 5.76 Å and none of the V2–V2 pairs at 5.86 Å", "energy_meV_per_magnetic_atom": -0.1}, {"order": "spins opposed in all of the V1–V2 pairs at 4.54 Å, all of the V1–V1 pairs at 5.76 Å and all of the V2–V2 pairs at 5.86 Å", "energy_meV_per_magnetic_atom": -0.1}, {"order": "spins opposed in all of the V1–V2 pairs at 4.54 Å, all of the V1–V1 pairs at 5.76 Å and none of the V2–V2 pairs at 5.86 Å", "energy_meV_per_magnetic_atom": -0.1}, {"order": "parallel spins", "energy_meV_per_magnetic_atom": 0}]}, "structure": {"cell": {"a": 6.358, "b": 8.758, "c": 13.158, "alpha": 91.15, "beta": 104.77, "gamma": 108.6}, "sites": [["V", "2i", 0.0627, 0.3788, 0.3085], ["V", "2i", 0.3439, 0.0053, 0.1979], ["H", "2i", 0.0192, 0.1374, 0.6257], ["H", "2i", 0.0234, 0.7383, 0.102], ["H", "2i", 0.1187, 0.8809, 0.5506], ["H", "2i", 0.178, 0.489, 0.539], ["H", "2i", 0.1355, -0.024, 0.9586], ["H", "2i", 0.2399, 0.2786, 0.0572], ["H", "2i", 0.1876, 0.6764, 0.2635], ["H", "2i", 0.2547, 0.4395, 1.0046], ["H", "2i", 0.2873, 0.8587, 0.4885], ["H", "2i", 0.2932, 0.3629, 0.5146], ["H", "2i", 0.2623, 0.7205, 0.1029], ["H", "2i", 0.2507, 0.6598, 0.9377], ["H", "2i", 0.3259, 0.6818, 0.3847], ["H", "2i", 0.3164, 0.3589, 0.7543], ["H", "2i", 0.3938, 0.0646, -0.0071], ["H", "2i", 0.3485, 0.1094, 0.5048], ["H", "2i", 0.4393, 0.2528, 0.4393], ["H", "2i", 0.4947, 0.6653, 0.0123], ["P", "2i", 0.1311, 1.0007, 0.7558], ["P", "2i", 0.4499, 0.6166, 0.7328], ["O", "2i", -0.0211, 0.3649, 0.1821], ["O", "2i", 0.0347, 0.8568, 0.6696], ["O", "2i", 0.0228, 0.0127, 0.1697], ["O", "2i", 0.1426, 0.157, 0.6952], ["O", "2i", 0.1712, 0.91, 0.4873], ["O", "2i", 0.1787, 0.4131, 0.4834], ["O", "2i", 0.2242, 0.322, 0.9891], ["O", "2i", 0.1805, 0.6262, 0.3295], ["O", "2i", 0.2201, 0.6087, 0.6559], ["O", "2i", 0.1836, 0.7611, 0.1493], ["O", "2i", 0.2706, -0.0003, 0.0203], ["O", "2i", 0.374, 0.0275, 0.8244], ["O", "2i", 0.331, 0.6438, 0.0087], ["O", "2i", 0.3865, 0.3802, 0.335], ["O", "2i", 0.4014, 0.0031, 0.3227], ["O", "2i", 0.4164, 0.4631, 0.7958], ["O", "2i", 0.4582, 0.2207, 0.5111], ["O", "2i", 0.4548, 0.2413, 0.181]], "relaxed_in": "r²SCAN+U+rVV10 (U = 1 eV on V)", "starting_structure": "a measured one from the Crystallography Open Database"}, "ground_state": {"method": "r²SCAN+U+rVV10", "program": "dft", "energy_above_hull_meV_per_atom": 3}, "notes_on_the_results": {"notes": ["By their coarse meshes of k-points, the list's energies can be several meV off.", "The lowest orders that were compared lie within 1 meV per magnetic atom of each other, so in this method the crystal would order only below about 10 K, if at all, unless other pairs of spins couple more strongly.", "The magnetic order is undecided, since the lowest states are too close to rank with confidence. One of them has opposed spins and no net moment, and the values are for another.", "This is the lowest state found from 35 collinear starts. The list's distances and energies, per V, are from rougher runs with fewer k-points, on the structure relaxed from parallel spins. The differences below zero are too small for those runs to tell, and weren't followed up. In the rougher runs, an opposed order at −0.1 meV per V has a gap in r²SCAN+U+rVV10 that is 0.13 eV wider than parallel spins'. The list leaves out further states, from −0.1 up.", "The electrons with a U may settle in several states, and this is the lowest that a search found in this cell."]}}